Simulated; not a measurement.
{"formula": "KLaP2S6", "space_group": "P2_1/c", "property": "large polarons", "method": {"name": "r²SCAN, by Fröhlich's model and Feynman's solution of it, from the band masses, the Born charges and the vibrations at Γ", "program": "dft", "known_error": "In our tests on six simple semiconductors and halides, the electrons' coupling lay within 20% of the value that follows from measurements in five (listed by Devreese, arXiv:cond-mat/0004497) and was half of it in CuCl (whose measured phonon we took from memory), and holes, edges of d or f bands and compounds of Pb, Bi or Po weren't tested."}, "notes": ["Masses are in electron masses, at the polar phonons' energy from each band edge, and α is the Fröhlich coupling. The model leaves out short-range forces, which can trap a carrier whatever its α.", "Here k is in the reciprocal vectors of the cell that is given.", "The remaining notes are on the crystal's structure and ground state.", "The gap in r²SCAN is typically 20 to 30% too narrow, by our tests."], "structure": {"cell": {"a": 12.103, "b": 7.608, "c": 11.451, "beta": 109.74}, "sites": [["K", "4e", 0.1293, 0.0949, 0.3736], ["La", "4e", 0.3505, 0.607, 0.5965], ["P", "4e", 0.2097, 0.6179, 0.2658], ["P", "4e", 0.3286, 0.1, 0.754], ["S", "4e", 0.1145, 0.5239, 0.3645], ["S", "4e", 0.1297, 0.7011, 0.0904], ["S", "4e", 0.2255, 0.2147, 0.1443], ["S", "4e", 0.323, 0.6932, 0.8604], ["S", "4e", 0.4099, 0.1833, 0.931], ["S", "4e", 0.4452, 0.5171, 0.1846]], "relaxed_in": "r²SCAN", "starting_structure": "a measured one from the Crystallography Open Database"}, "values": {"electron_frohlich_coupling": null, "electron_polaron_binding_meV": null, "electron_polaron_mass_m_e": null, "hole_frohlich_coupling": null, "hole_polaron_binding_meV": null, "hole_polaron_mass_m_e": null, "mean_longitudinal_polar_phonon_meV": 26}, "ground_state": {"method": "r²SCAN", "program": "dft", "energy_above_hull_meV_per_atom": 0, "magnetic_order": "none"}, "notes_on_the_results": {"notes": ["ε∞ is 4.72 and ε₀ is 8.88, and 1/ε∞ − 1/ε₀, as a mean over directions, is 0.0988. The longitudinal polar modes that screen most lie between 16 and 74 meV. One mean stands for them only roughly.", "Electrons, at a point near k = (0.02, 0.14, 0): the conductivity mass is 6.8, and α uses ⟨√m⟩² = 6.2. Summed over the polar modes, α is 5.89, and with a mean phonon of 26 meV the length √(ħ/2mω) is 4.9 Å. The polaron is bound by 168 meV, and its mass is 65. The polaron's binding and mass are unsure, since so strongly coupled a carrier may well trap itself and hop, which a large polaron's model doesn't describe. None of these numbers for the electrons counts as a value, since in r²SCAN another valley at a point near k = (0.5, 0.4, 0), or a flat stretch of the band, lies within 0.05 eV of their edge, and the model leaves that out.", "Holes, at a point near k = (0.23, 0.35, −0.38): the conductivity mass is 2.6, and α uses ⟨√m⟩² = 3.3. Summed over the polar modes, α is 4.27, and with a mean phonon of 25 meV the length √(ħ/2mω) is 6.8 Å. The polaron is bound by 116 meV, and its mass is 11. With the band's anisotropy, the coupling is taken to add to the polaron's mass as α = 5.12 would in a round band. By direction and band, the masses run from about 1.5 to 9.0 or more, so one mass stands for them only roughly. None of these numbers for the holes counts as a value, since in r²SCAN another valley at Γ, or a flat stretch of the band, lies within 0.05 eV of their edge, and the model leaves that out."]}, "run_times": {"this_property": ["r²SCAN DFPT Γ-point phonons, permittivity and Born charges with their ground state (40 atoms, 12 k-points, further k-points of its own for the field's response): 2.4 min on 16 vCPUs (Intel Xeon).", "r²SCAN single point with band energies, 7 runs (40 atoms, 12 k-points): from 9 s (bands at 1 k-point) to 4.2 min (bands at 393 k-points) on 16 vCPUs (Intel Xeon), summing to 8.9 min.", "Together these used 3.0 vCPU-hours."]}}